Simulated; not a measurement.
{"formula": "Ba2BiScO6", "space_group": "Fm-3m", "property": "infrared spectrum", "method": {"name": "r²SCAN, from the harmonic vibrations at Γ and the Born charges", "program": "dft", "known_error": "In our tests of r²SCAN on 200 measured infrared and Raman lines of 41 crystals, half of the frequencies were within 1.6% and nine in ten within 7%, soft ones worst, but no intensity was compared with a measurement."}, "notes": ["By symmetry, the optical modes are A1g + Eg + 2T2g, seen in Raman spectra alone; 4T1u, seen in infrared spectra alone; and T1g + T2u, seen in neither.", "Only a few kinds of bond are examined in naming a mode's motion, so it may also stretch others.", "The lines are at their harmonic, transverse frequencies. Stability away from Γ wasn't calculated. Intensities are areas, averaged over directions and for a mole of the formula as it's written. A relative one has the largest as 100, and is null where symmetry forbids the line. Only the main shares of the kinetic energy are given.", "The values leave out spin–orbit coupling.", "The remaining notes are on the crystal's structure and ground state.", "The gap in r²SCAN is typically 20 to 30% too narrow, by our tests."], "values": {"infrared_active_lines": 4, "strongest_line_cm-1": 231, "its_intensity_km_per_mol": 4892, "total_intensity_km_per_mol": 10070, "highest_polar_longitudinal_frequency_cm-1": 672, "lines": [{"frequency_cm-1": 35, "symmetry": "T1g", "relative_intensity": null, "raman_active": false, "kinetic_energy": "O 100%"}, {"frequency_cm-1": 105, "symmetry": "T2g", "relative_intensity": null, "raman_active": true, "kinetic_energy": "Ba 99%"}, {"frequency_cm-1": 112, "symmetry": "T1u", "relative_intensity": 22, "raman_active": false, "kinetic_energy": "Ba 55%, Bi 25%, O 19%"}, {"frequency_cm-1": 212, "symmetry": "T2u", "relative_intensity": null, "raman_active": false, "kinetic_energy": "O 100%"}, {"frequency_cm-1": 231, "symmetry": "T1u", "relative_intensity": 100, "raman_active": false, "kinetic_energy": "O 69%, Bi 21%"}, {"frequency_cm-1": 301, "symmetry": "T1u", "relative_intensity": 7, "raman_active": false, "kinetic_energy": "Sc 81%, Bi 18%"}, {"frequency_cm-1": 338, "symmetry": "T2g", "relative_intensity": null, "raman_active": true, "kinetic_energy": "O 99%"}, {"frequency_cm-1": 498, "symmetry": "Eg", "relative_intensity": null, "raman_active": true, "kinetic_energy": "O 100%", "motion": "stretches Bi–O and Sc–O"}, {"frequency_cm-1": 549, "symmetry": "T1u", "relative_intensity": 77, "raman_active": false, "kinetic_energy": "O 96%", "motion": "stretches Bi–O and Sc–O"}, {"frequency_cm-1": 713, "symmetry": "A1g", "relative_intensity": null, "raman_active": true, "kinetic_energy": "O 100%", "motion": "stretches Bi–O and Sc–O"}]}, "structure": {"cell": {"a": 8.383}, "sites": [["Ba", "8c", 0.25, 0.25, 0.25], ["Bi", "4a", 0, 0, 0], ["Sc", "4b", 0.5, 0.5, 0.5], ["O", "24e", 0.2499, 0, 0]], "relaxed_in": "r²SCAN", "starting_structure": "a calculated one from the Alexandria database"}, "ground_state": {"method": "r²SCAN", "program": "dft", "energy_above_hull_meV_per_atom": 0, "magnetic_order": "none"}, "notes_on_the_results": {"notes": ["The Born charges, as means over directions and each element's atoms, are 2.72 for Ba, 5.04 for Bi, 4.80 for Sc and −2.55 for O. A line's dipole needn't follow from the mean Born charges, since their principal values run from −3.75 to −1.94 for O. A flat surface's strongest phonon polariton, at which the permittivity is −1, lies at 647 cm⁻¹, and most of its motion is that of lines of higher frequency than the one at 231 cm⁻¹."]}, "run_times": {"this_property": ["r²SCAN DFPT Γ-point phonons, permittivity and Born charges with their ground state (10 atoms, 5×5×5 k-mesh, further k-points of its own for the field's response): 26 s on 16 vCPUs (AMD EPYC)."]}}